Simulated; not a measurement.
{"formula": "Pd2Ga", "space_group": "Pnma", "property": "relaxed structure and ground state", "method": {"name": "OFR2", "program": "VASP 6.6.1", "in_general": "The crystal is relaxed with density functional theory in VASP, a plane-wave PAW code, using OFR2, a meta-GGA functional that takes the density's Laplacian in place of the orbitals' kinetic energy, with spin. DFT starts from a learned potential's guess (PET-MAD or PET-OMat) where that lies near the starting structure, and from the starting structure too where the guess goes far. A few collinear magnetic orders are tried wherever a moment survives, and the relaxation keeps the starting symmetry unless such an order lowers it. All this is at 0 K, for perfectly ordered crystals, without zero-point energy, spin–orbit coupling, a Hubbard U or long-range dispersion forces. VASP gives the energies, forces and stresses, and our own optimiser moves the atoms and the cell, with the stress corrected for the finite cutoff. In our tests 14 of 17 magnets with up to four atoms gave a result, for 4 to 38 core-hours each, and most larger ones hadn't after three hours on 16 CPUs. Its stress missed its energy's slope by enough to move the volumes of elemental H, Mn and Fe by 4 to 5%, and its forces on Zr were noisy by up to 0.08 eV/Å. Two elements that it doesn't take here converged in it to energies that seem too low by over 0.1 eV per atom, and a compound could do the same.", "caveats": ["In our tests this functional took one or more elements, which it isn't run on, to energies that seem too low by over 0.1 eV per atom. A compound could do the same."]}, "values": {"volume_Å3_per_atom": 14.38, "density_g_per_cm3": 10.87, "formation_energy_eV_per_atom": -0.63, "band_gap_eV": 0.0, "magnetic_order": "none"}, "structure": {"cell": {"a": 5.499, "b": 4.039, "c": 7.773}, "sites": [["Pd", "4c", 0.0415, 0.25, 0.208], ["Pd", "4c", 0.1638, 0.25, 0.5664], ["Ga", "4c", 0.2045, 0.25, 0.8923]], "relaxed_in": "OFR2", "starting_structure": "a measured one from the Crystallography Open Database", "before_relaxation": {"space_group": "Pnma", "cell": {"a": 5.483, "b": 4.056, "c": 7.786}, "sites": [["Pd", "4c", 0.0429, 0.25, 0.2106], ["Pd", "4c", 0.1651, 0.25, 0.5666], ["Ga", "4c", 0.2016, 0.25, 0.8932]]}}, "measured": ["Measured at 295 K: a = 5.483 Å, b = 4.056 Å and c = 7.786 Å (Kovnir et al., Zeitschrift für Kristallographie - New Crystal Structures 223, 7, 2008; COD 8102983). The relaxed volume is 0.3% smaller. In the measured cell, the relaxed fractional coordinates put every atom within 0.03 Å of its measured place."], "notes_on_the_results": {"notes": ["Relaxed Pd₂Ga: space group Pnma, 12 atoms in the primitive cell, 14.38 Å³ per atom, 10.87 g/cm³", "Neighbours: Pd1 has 5 Ga (2 at 2.55, 1 at 2.61 and 2 at 2.84 Å) and 8 Pd at 2.81 to 2.98 Å. Pd2 has 5 Ga (3 at 2.54, 1 at 2.55 and 1 at 2.99 Å) and 8 Pd at 2.81 to 2.98 Å. Ga has 10 Pd at 2.54 to 2.99 Å. The shortest Ga–Ga distance is 3.46 Å.", "Formation energy: −0.630 eV per atom, from fcc Pd (space group Fm-3m, ferromagnetic in OFR2, unlike the real metal) and α-Ga (space group Cmce).", "Magnetism: no moments. No lower state came from starting with parallel spins.", "Band gap (OFR2): none, so it is a metal. The density of states at the Fermi level, averaged over about 0.1 eV, is 0.43 per eV per atom."]}, "run_times": {"this_calculation": ["VASP, OFR2 single point, 2 runs (12 atoms, light settings): 5.9 min (36 k-points, spin-polarised) and 9.1 min (140 k-points) on 4 vCPUs (AMD EPYC).", "VASP, OFR2 single point, 2 runs (12 atoms): 3.6 min (280 k-points) and 4.2 min (140 k-points, spin-polarised, light settings) on 16 vCPUs.", "The learned potential PET-OMat, finite-difference Hessian to precondition DFT's relaxation, 2 runs (12 atoms): 7 s each on 4 vCPUs (Intel Xeon).", "VASP, OFR2 relaxation, 2 runs (12 atoms, 3 steps): 8.0 min (120 k-points) and 8.0 min (280 k-points) on 16 vCPUs.", "VASP, OFR2 single point with band energies (12 atoms, 280 k-points, bands at 150 k-points): 12 min on 16 vCPUs (AMD EPYC).", "Together these used 11 vCPU-hours."]}}